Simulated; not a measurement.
{"material": "amorphous SiO₂/largely crystalline HfO₂ with an oxide layer of 75% Sn and 25% Ga", "family": "dipole layers between amorphous silica and largely crystalline hafnia", "design": {"dopant": "Sn", "codopant": "Ga", "share": 25}, "added_cations_1e14_per_cm2": {"Ga": 1.81, "Sn": 5.44}, "method": "Learned potentials made this structure. NEP89 quenched the two films, and PET-MAD relaxed them, and then, with every mass set to 25 u, melted the middle of the stack at 5000 K, held it at 3200 K for 4.5 ps, cooled it to 1400 K in 9 ps and then to 100 K, and relaxed it. r²SCAN at 500 eV (PAW, Γ point, dipole correction) then relaxed it for up to 12 steps, towards 0.12 eV/Å. Atoms tagged 0 stayed where the potentials put them, and those tagged 2 moved as one body. The undoped stacks' and crystalline oxides' values were calculated beforehand in the DFT code, with the same PAW files. A threshold shift is the vacuum step of a blank, which is the same stack with a layer of HfO₂, less this stack's.", "check_against_measurements": "This method missed its check: for six elements, differences between mean shifts were 0.32 V off, where 0.25 was allowed and predicting no change gives 0.44. That supports a large change's direction, and not its size. The other quantities are unchecked. No measured shift was compared for Ga. No measured shift was compared for Sn.", "limits": "There is no silicon channel, gate metal or fixed charge, and the layer was put at the interface by hand. The potentials have no explicit long-range electrostatics. PET-MAD's energies favour large dipoles more than r²SCAN's do, so it probably exaggerates differences between layers. The slab's free faces can set its gap. The melt's height is fixed by an assumed volume for each oxide, which the added thickness mostly repeats.", "note": "This is one small glass. Its step scatters from glass to glass by 0.6 to 1.2 V, depending on the layer, so only the mean of many is a prediction. A state's shares are as the DFT code divides it among the atoms, and another division would give other shares.", "zero_of_the_shifts": "The blank only adds HfO₂ to HfO₂, which should shift nothing, yet its vacuum step lies 0.26 ± 0.05 V from that of the stack with no layer, for an unknown cause. So the zero of these shifts is unsure by about that much, and those from the blank were mostly more negative than the measured ones.", "threshold_shift_of_all_cells_V": {"mean": 0.114, "standard_error": 0.069, "cells": 120, "mean_from_the_stack_with_no_layer": 0.375}, "r2SCAN": {"vacuum_step_hafnia_less_silica_eV": -0.681, "slab_gap_eV": 1.548, "highest_filled_state_shares": {"O": 0.95, "Si": 0.0, "Hf": 0.05, "Ga": 0.0, "Sn": 0.0}, "lowest_empty_state_shares": {"O": 0.51, "Si": 0.0, "Hf": 0.03, "Ga": 0.01, "Sn": 0.45}, "threshold_shift_V": -1.021, "largest_force_left_eV_per_angstrom": 0.115, "dopants": {"Ga": {"effective_coordination_number": 4.19, "oxygen_bond_angstrom": 1.905, "share_of_its_oxygens_on_Si": 0.11, "share_of_its_oxygens_on_Hf": 0.89}, "Sn": {"effective_coordination_number": 4.86, "oxygen_bond_angstrom": 2.034, "share_of_its_oxygens_on_Si": 0.46, "share_of_its_oxygens_on_Hf": 0.54}}, "Si_O_Si_bridges": 41, "oxygens_on_one_Si": 14, "O_O_bonds": 0}, "structure_from_the_learned_potentials": {"cell_angstrom": [10.5, 10.5, 29.0], "elements": "O O O O O Si Si Si Si O Si Si O O O O O O O O Si Si O O Si Si O O O O Si O O Si Si O O Si O O Si Si Si Si O Si O O O O O O Si Si O O O Si O O O O O Si O O O O O Si O O Hf O Hf Hf Hf Hf O O O O O O O O O O O Hf O O O O O O O O O O O O O O Hf Hf Hf O O O O O Hf Hf Hf O O O O O Hf Hf Hf Hf Hf Hf O Hf O Hf Hf O O O O O Hf Hf O O Hf O O O O O O O Ga O O Ga O O Sn Sn Sn Sn O Sn Sn O O O O O O", "tags": "01101001111001001110010101100011110000111111101110000111000000000011100122111121112121122122212112121221121221212121121212212222112211112122211211111111111111111111111", "positions_angstrom": [[1.5, 6.109, 8.567], [9.206, 1.392, 11.996], [0.151, 9.781, 11.737], [9.453, 1.032, 5.24], [8.374, 8.101, 15.751], [4.208, 8.184, 6.245], [9.647, 2.476, 6.035], [9.025, 5.102, 11.186], [0.762, 8.265, 11.623], [3.9, 9.517, 10.487], [6.912, 4.551, 9.461], [3.072, 6.487, 8.433], [7.533, 4.379, 7.936], [9.739, 4.156, 12.294], [8.498, 3.562, 5.621], [2.8, 2.696, 7.559], [2.237, 1.346, 9.847], [1.141, 2.652, 11.648], [6.175, 6.743, 16.029], [9.347, 2.106, 7.598], [7.524, 4.675, 6.35], [10.24, 2.6, 12.464], [7.769, 8.031, 7.678], [3.858, 2.669, 11.442], [6.704, 9.218, 7.708], [0.118, 6.784, 8.97], [8.259, 6.694, 17.907], [3.265, 4.152, 5.474], [8.193, 6.123, 5.965], [9.105, 8.671, 5.438], [2.483, 1.811, 11.388], [3.819, 9.414, 14.239], [9.225, 0.397, 9.702], [5.491, 2.531, 11.299], [9.963, 10.041, 5.751], [0.976, 9.902, 5.232], [5.645, 8.907, 6.523], [2.952, 1.328, 8.423], [5.809, 0.945, 10.862], [2.572, 0.586, 12.452], [7.73, 6.684, 16.342], [3.783, 7.995, 11.042], [9.219, 10.424, 11.253], [3.353, 0.412, 13.902], [9.82, 5.701, 9.863], [2.338, 2.895, 6.002], [6.279, 0.106, 15.754], [3.629, 6.831, 9.913], [6.585, 6.146, 9.644], [3.351, 7.867, 7.598], [0.69, 3.065, 5.87], [9.98, 10.101, 7.373], [4.397, 5.188, 6.113], [5.087, 10.399, 9.876], [6.075, 9.2, 9.247], [8.424, 5.442, 15.541], [5.934, 4.643, 5.91], [2.359, 10.478, 5.847], [3.961, 5.355, 7.681], [3.424, 9.337, 5.425], [2.252, 0.192, 7.479], [2.692, 1.472, 5.252], [4.458, 0.77, 8.687], [8.807, 7.499, 6.572], [10.143, 7.243, 7.435], [4.354, 6.725, 5.498], [0.376, 7.968, 10.045], [8.076, 4.042, 10.446], [5.74, 3.522, 9.978], [9.003, 0.622, 8.155], [7.481, 0.161, 7.725], [2.366, 8.04, 11.838], [3.93, 5.044, 23.34], [5.08, 3.292, 23.764], [7.535, 8.564, 19.411], [5.063, 3.237, 17.709], [0.005, 6.817, 18.433], [10.183, 7.839, 14.728], [10.33, 3.302, 23.768], [1.358, 10.149, 20.182], [1.218, 9.022, 15.036], [9.406, 9.847, 14.385], [2.638, 3.3, 23.715], [10.173, 0.349, 16.643], [5.4, 5.044, 21.95], [6.818, 3.311, 20.198], [3.268, 6.764, 15.889], [5.399, 8.545, 21.948], [10.326, 10.301, 23.763], [4.98, 0.003, 17.531], [7.884, 10.3, 23.714], [7.926, 8.549, 21.756], [5.401, 1.547, 21.945], [6.824, 10.287, 20.204], [2.635, 10.297, 23.711], [1.399, 1.558, 18.392], [3.721, 4.839, 17.462], [2.679, 1.552, 21.756], [3.71, 8.856, 17.221], [2.677, 8.551, 21.751], [8.258, 10.278, 18.094], [5.077, 10.296, 23.761], [5.074, 6.794, 23.763], [9.647, 1.522, 19.482], [4.751, 6.774, 17.397], [1.265, 10.302, 22.238], [0.028, 3.23, 18.598], [7.928, 5.048, 21.759], [10.326, 6.798, 23.764], [6.317, 3.367, 15.913], [7.883, 6.802, 23.714], [4.162, 1.678, 16.828], [6.518, 3.296, 22.238], [7.652, 1.547, 19.565], [1.268, 3.302, 22.24], [6.109, 1.538, 18.312], [1.325, 5.062, 18.08], [7.93, 1.551, 21.757], [3.775, 10.49, 19.282], [7.887, 3.3, 23.715], [2.771, 4.99, 19.504], [3.928, 8.545, 23.337], [9.178, 8.549, 23.342], [7.623, 5.054, 19.472], [6.514, 6.796, 22.239], [9.181, 5.048, 23.343], [2.634, 6.801, 23.707], [3.933, 1.546, 23.339], [1.381, 6.795, 20.058], [0.025, 10.34, 18.618], [6.516, 10.297, 22.238], [0.149, 8.551, 21.952], [8.207, 1.766, 15.132], [6.854, 6.802, 20.172], [6.012, 8.58, 18.101], [9.566, 8.478, 19.289], [9.182, 1.551, 23.343], [2.709, 8.66, 19.439], [0.151, 1.555, 21.952], [2.679, 5.046, 21.754], [1.263, 6.8, 22.235], [6.058, 5.077, 18.186], [0.074, 2.314, 14.003], [0.149, 5.05, 21.95], [0.287, 6.732, 16.303], [8.033, 9.282, 11.413], [4.572, 1.423, 13.785], [3.794, 6.865, 19.259], [2.756, 1.574, 19.691], [1.244, 8.62, 18.096], [8.233, 6.331, 11.906], [2.927, 8.525, 15.551], [2.343, 0.973, 15.037], [8.296, 3.249, 18.16], [6.261, 1.932, 14.5], [0.473, 0.58, 14.854], [8.223, 10.266, 16.06], [8.432, 3.537, 16.155], [1.389, 3.49, 20.162], [1.924, 5.037, 16.014], [6.996, 7.577, 11.007], [5.202, 7.725, 11.805], [9.646, 5.098, 19.322], [3.837, 3.135, 19.422], [10.373, 3.416, 16.593], [0.107, 7.392, 12.824], [6.38, 2.825, 12.626]]}, "structure_after_r2SCAN": {"cell_angstrom": [10.5, 10.5, 29.0], "elements": "O O O O O Si Si Si Si O Si Si O O O O O O O O Si Si O O Si Si O O O O Si O O Si Si O O Si O O Si Si Si Si O Si O O O O O O Si Si O O O Si O O O O O Si O O O O O Si O O Hf O Hf Hf Hf Hf O O O O O O O O O O O Hf O O O O O O O O O O O O O O Hf Hf Hf O O O O O Hf Hf Hf O O O O O Hf Hf Hf Hf Hf Hf O Hf O Hf Hf O O O O O Hf Hf O O Hf O O O O O O O Ga O O Ga O O Sn Sn Sn Sn O Sn Sn O O O O O O", "tags": "01101001111001001110010101100011110000111111101110000111000000000011100122111121112121122122212112121221121221212121121212212222112211112122211211111111111111111111111", "positions_angstrom": [[1.5, 6.109, 8.567], [9.167, 1.513, 11.952], [0.101, 9.859, 11.728], [9.453, 1.032, 5.24], [8.099, 8.481, 15.55], [4.208, 8.184, 6.245], [9.647, 2.476, 6.035], [8.935, 5.256, 11.185], [0.727, 8.353, 11.532], [3.909, 9.565, 10.541], [6.872, 4.637, 9.414], [3.072, 6.487, 8.433], [7.533, 4.379, 7.936], [9.64, 4.318, 12.316], [8.498, 3.562, 5.621], [2.8, 2.696, 7.559], [2.145, 1.338, 9.788], [1.015, 2.865, 11.434], [5.859, 7.082, 15.749], [9.347, 2.106, 7.598], [7.524, 4.675, 6.35], [10.172, 2.768, 12.345], [7.769, 8.031, 7.678], [3.741, 2.795, 11.253], [6.704, 9.218, 7.708], [0.138, 6.842, 8.954], [7.918, 7.001, 17.634], [3.265, 4.152, 5.474], [8.193, 6.123, 5.965], [9.105, 8.671, 5.438], [2.346, 1.978, 11.254], [3.718, 9.536, 13.933], [9.213, 0.434, 9.703], [5.378, 2.659, 11.168], [9.963, 10.041, 5.751], [0.976, 9.902, 5.232], [5.645, 8.907, 6.523], [2.952, 1.328, 8.423], [5.752, 1.052, 10.859], [2.354, 0.805, 12.372], [7.412, 7.077, 16.076], [3.743, 8.028, 11.057], [9.161, 10.509, 11.256], [3.245, 0.561, 13.729], [9.783, 5.855, 9.909], [2.338, 2.895, 6.002], [6.106, 0.495, 15.5], [3.596, 6.872, 9.92], [6.541, 6.234, 9.567], [3.351, 7.867, 7.598], [0.69, 3.065, 5.87], [9.98, 10.101, 7.373], [4.397, 5.188, 6.113], [5.082, 10.441, 9.901], [6.08, 9.226, 9.272], [8.176, 5.911, 15.183], [5.934, 4.643, 5.91], [2.359, 10.478, 5.847], [3.961, 5.355, 7.681], [3.424, 9.337, 5.425], [2.252, 0.192, 7.479], [2.692, 1.472, 5.252], [4.458, 0.77, 8.687], [8.807, 7.499, 6.572], [10.143, 7.243, 7.435], [4.354, 6.725, 5.498], [0.425, 8.096, 9.944], [8.015, 4.172, 10.446], [5.689, 3.596, 9.846], [9.003, 0.622, 8.155], [7.481, 0.161, 7.725], [2.308, 8.098, 11.828], [3.587, 5.476, 23.078], [4.737, 3.725, 23.503], [7.191, 8.996, 19.18], [4.791, 3.555, 17.414], [-0.343, 7.251, 18.308], [9.824, 8.04, 14.426], [9.987, 3.734, 23.507], [1.073, 10.608, 19.888], [0.918, 9.146, 14.7], [9.168, 10.116, 14.126], [2.295, 3.732, 23.454], [9.98, 0.707, 16.355], [5.057, 5.476, 21.689], [6.528, 3.725, 19.862], [2.828, 6.972, 15.53], [5.056, 8.978, 21.687], [9.983, 10.733, 23.502], [4.689, 0.324, 17.254], [7.541, 10.732, 23.452], [7.583, 8.981, 21.495], [5.058, 1.979, 21.684], [6.484, 10.717, 19.923], [2.292, 10.729, 23.45], [1.117, 2.027, 18.12], [3.308, 5.028, 16.939], [2.336, 1.984, 21.495], [3.456, 9.097, 16.859], [2.334, 8.983, 21.49], [8.004, 10.687, 17.823], [4.734, 10.728, 23.5], [4.732, 7.226, 23.502], [9.351, 1.963, 19.182], [4.427, 7.094, 17.095], [0.922, 10.734, 21.977], [-0.217, 3.641, 18.361], [7.585, 5.48, 21.497], [9.983, 7.23, 23.503], [6.109, 3.777, 15.676], [7.54, 7.234, 23.453], [3.935, 2.019, 16.509], [6.176, 3.728, 21.977], [7.353, 1.946, 19.313], [0.925, 3.734, 21.979], [5.83, 1.893, 18.028], [1.078, 5.56, 18.028], [7.587, 1.984, 21.496], [3.469, 10.829, 18.951], [7.544, 3.732, 23.454], [2.553, 5.31, 19.411], [3.585, 8.977, 23.075], [8.835, 8.981, 23.08], [7.286, 5.498, 19.213], [6.171, 7.228, 21.978], [8.838, 5.48, 23.081], [2.291, 7.233, 23.446], [3.59, 1.978, 23.078], [1.032, 7.321, 19.848], [-0.273, 10.751, 18.342], [6.173, 10.729, 21.977], [-0.194, 8.983, 21.69], [8.059, 2.207, 14.88], [6.513, 7.224, 19.897], [5.72, 8.943, 17.816], [9.223, 8.888, 19.041], [8.839, 1.983, 23.082], [2.355, 9.003, 19.233], [-0.192, 1.987, 21.691], [2.336, 5.478, 21.493], [0.92, 7.232, 21.974], [5.592, 5.484, 17.966], [0.135, 2.492, 13.864], [-0.194, 5.482, 21.688], [0.02, 6.999, 16.06], [7.978, 9.368, 11.417], [4.387, 1.649, 13.622], [3.428, 7.17, 18.933], [2.458, 1.892, 19.443], [0.932, 9.015, 17.837], [8.093, 6.452, 11.907], [2.654, 8.798, 15.211], [2.244, 0.873, 14.981], [8.145, 3.701, 17.75], [6.041, 2.282, 14.34], [0.36, 0.685, 14.573], [8.037, 10.651, 15.791], [8.263, 4.007, 15.79], [1.055, 3.921, 19.916], [1.486, 5.546, 16.095], [6.905, 7.682, 10.926], [5.156, 7.726, 11.82], [9.325, 5.518, 19.107], [3.526, 3.504, 19.152], [10.37, 4.142, 16.243], [-0.03, 7.439, 12.652], [6.215, 3.082, 12.492]]}, "run_times": ["melt and quench of 2 cells with the learned potential PET-MAD, 64 runs (167 atoms): 2,105 to 6,058 s each on 4 vCPUs (AMD EPYC, Intel Xeon).", "r²SCAN relaxation, 128 runs (167 atoms): 113 to 1,350 s each on 16 vCPUs (AMD EPYC, Intel Xeon).", "HSE06 single point, 4 runs (167 atoms): 551 to 1,048 s each on 16 vCPUs (Intel Xeon)."]}